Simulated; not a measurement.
{"formula": "Ba2Sr2BiSbO", "space_group": "I4mm", "property": "electronic permittivity and Born charges", "method": {"name": "HSE06 perturbation theory, with the ions held, on the structure from r²SCAN+rVV10", "program": "dft", "known_error": "In our tests of HSE06 on 19 crystals without moments, the electronic permittivity was typically 2% from the measured one, and at worst 35% too low."}, "notes": ["The indices and the reflectance, at normal incidence, hold well below the gap and above the vibrations, and the polarisability is by Clausius and Mossotti's relation. A single permittivity is a mean over directions, and the single index and the reflectance follow from the mean electronic permittivity. The principal indices are listed lowest first, and the birefringence is their spread.", "Tensors have x along a and y in the plane of a and b, and a Born tensor is that of the atom at its site's listed position, with a row for each direction of the field. An element's sites are numbered in the structure's order.", "The structure's stability wasn't tested in HSE06.", "The remaining notes are on the crystal's structure and ground state.", "The ground state's two gaps alone don't show whether spin–orbit coupling has inverted the bands.", "Without spin–orbit coupling, the gap in r²SCAN+rVV10 of a compound of Pb, Bi or Po can be far wider than the real one, as it is in PbTe and Bi₂Te₃.", "With spin–orbit coupling a gap in r²SCAN+rVV10 is usually too narrow, unless the bands are inverted, so it needn't be nearer the real one than the gap without."], "caution": "Some of these results are doubtful; see the notes after them.", "values": {"electronic_permittivity": 7.77, "refractive_index": 2.79, "principal_refractive_indices": [2.66, 2.848, 2.848], "birefringence": 0.188, "reflectance_below_the_gap": 0.223, "electronic_polarisability_Å3_per_formula_unit": 38.5, "electronic_permittivity_tensor": [[8.11, 0, 0], [0, 8.11, 0], [0, 0, 7.08]], "born_charges_e": [{"site": "Ba1", "mean": 2.58, "tensor": [[2.63, 0, 0], [0, 2.63, 0], [0, 0, 2.47]]}, {"site": "Ba2", "mean": 2.49, "tensor": [[2.63, 0, 0], [0, 2.63, 0], [0, 0, 2.22]]}, {"site": "Sr", "mean": 2.3, "tensor": [[2.67, 0, 0], [0, 2.03, 0], [0, 0, 2.19]]}, {"site": "Bi", "mean": -3.15, "tensor": [[-3.3, 0, 0], [0, -3.3, 0], [0, 0, -2.84]]}, {"site": "Sb", "mean": -3.35, "tensor": [[-3.4, 0, 0], [0, -3.4, 0], [0, 0, -3.25]]}, {"site": "O", "mean": -3.17, "tensor": [[-3.27, 0, 0], [0, -3.27, 0], [0, 0, -2.99]]}]}, "structure": {"cell": {"a": 5.078, "c": 18.033}, "sites": [["Ba", "2a", 0, 0, 0], ["Ba", "2a", 0, 0, 0.3345], ["Sr", "4b", 0, 0.5, 0.1631], ["Bi", "2a", 0, 0, 0.798], ["Sb", "2a", 0, 0, 0.5322], ["O", "2a", 0, 0, 0.1591]], "relaxed_in": "r²SCAN+rVV10", "starting_structure": "a calculated one from the Open Quantum Materials Database"}, "ground_state": {"method": "r²SCAN+rVV10", "program": "dft", "energy_above_hull_meV_per_atom": 0, "magnetic_order": "none"}, "notes_on_the_results": {"notes": ["Those differ slightly, which adds to the error of any difference between the runs, and can by itself fail a check.", "The field's first k-mesh was too coarse, so HSE06's response is from a finer one.", "Where the gap without exact exchange is narrow or closed, as it is here, HSE06's electronic permittivity can be far off.", "Spin–orbit coupling more than halves the gap in r²SCAN+rVV10, so these values, which leave it out, may be far off."]}, "run_times": {"this_property": ["HSE06 single point (7 atoms, 36 k-points): 14 s on 16 vCPUs (AMD EPYC).", "HSE06 DFPT permittivity and Born charges with their ground state (7 atoms, 36 k-points): 9.0 min on 16 vCPUs (AMD EPYC).", "r²SCAN DFPT permittivity and Born charges with their ground state (7 atoms, 36 k-points): 88 s on 4 vCPUs (AMD EPYC).", "r²SCAN DFPT permittivity and Born charges with their ground state (7 atoms, 243 k-points, further k-points of its own for the field's response): 2.0 min on 16 vCPUs (AMD EPYC).", "HSE06 DFPT permittivity and Born charges with their ground state (7 atoms, 147 k-points, further k-points of its own for the field's response): 13 min on 32 vCPUs (AMD EPYC).", "Together these used 9.9 vCPU-hours."]}}